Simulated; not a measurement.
{"material": "amorphous ZrO₂ on 4H-SiC", "family": "amorphous insulators on GaN and silicon carbide", "design": {"channel": "4H-SiC", "host": "Zr", "guest": null, "share": 0.1, "nitrogen": 0}, "what": "one periodic stack of amorphous ZrO₂ and 4H-SiC(0001), with two interfaces", "formula": "Zr31C120H24O74Si120", "method": "Quenched from the melt with the learned potential PET-MAD, and partly relaxed in r²SCAN with the channel's inner planes held. The barriers use this stack's line-up, HSE06 edges for the channel, and dielectric-dependent PBE0 edges for the vibrating glass. The channel is two mirrored halves, whose backs are capped with hydrogen and face each other across a gap.", "check_against_measurements": {"summary": "Barriers for holes were compared with 18 photoemission values from three groups, mostly of simple oxides on GaN. A change of insulator within one group's values was 0.63 eV off, against 1.03 eV for predicting no change, but among the metal oxides alone it was hardly better than predicting no change. Barriers for electrons failed the same check (1.6 eV off, no better than no change), and oxynitrides, the interface's own dipole and the other properties are unchecked.", "properties": {"barrier for holes": {"bar": "missed, with an error in a change of 0.63 eV, where 0.5 was allowed and predicting no change gives 1.03", "least_change_taken_as_resolved": "0.65 eV"}}, "failed": {"barrier for electrons": "an error in a change of 1.63 eV, against a bar of 0.50 and 1.60 for predicting no change"}}, "known_limit": "Against 12 measured cases on GaN and SiC, ten of this method's conduction edges were within about 0.8 eV, as often high as low. MgO's was about 3 eV too low, and that of an oxide of Al and Ti 1.5 eV too high. So a change in the barrier for electrons between insulators was no better than predicting none.", "caveats": ["By our own rule, a cell is partly crystallised if its cations' strongest Bragg peak is over half a perfect crystal's. Glassy ones have 0.15 to 0.4 of it, and some lie between.", "The hybrid's gaps of these glasses can miss those of real films by about 2 eV either way. Silica's is 9.9 eV against a measured 8.9 (Afanas'ev and Stesmans, 2000), and MgO's barriers on GaN are 2.3 eV for holes and 0.1 for electrons, against a measured 1.2 and 2.8 (Supardan and colleagues, 2019)."], "quench_ps": 13.8, "partly_crystallised": false, "strongest_bragg_peak_of_the_cations": 0.316, "barriers_ev": {"electrons": 0.194, "holes": 2.117}, "r2scan_gap_at_one_k_point_ev": 2.469, "largest_force_left_ev_angstrom": 0.071, "structure_from_learned_potential": {"lattice_angstrom": [[9.228, 5.328, 0.0], [-9.228, 5.328, 0.0], [0.0, 0.0, 43.81]], "sites_fractional": [["Si", 0.0016, 0.503, 0.6255], ["Si", 0.1702, 0.8398, 0.6248], ["Si", 0.998, 0.9979, 0.6249], ["Si", 0.1693, 0.3374, 0.6256], ["Si", 0.3342, 0.6686, 0.6263], ["Si", 0.3376, 0.1706, 0.6267], ["Si", 0.4973, 0.5015, 0.6256], ["Si", 0.6673, 0.8388, 0.627], ["Si", 0.5016, 0.006, 0.6255], ["Si", 0.6685, 0.3378, 0.6238], ["Si", 0.837, 0.669, 0.626], ["Si", 0.8336, 0.1709, 0.6265], ["C", 0.1684, 0.6705, 0.6119], ["C", 0.3359, 0.0054, 0.6109], ["C", 0.1681, 0.1681, 0.6126], ["C", 0.3333, 0.5025, 0.6108], ["C", 0.5003, 0.8366, 0.6121], ["C", 0.5005, 0.3364, 0.6112], ["C", 0.6675, 0.6697, 0.6131], ["C", 0.8339, 0.0038, 0.6118], ["C", 0.6688, 0.1705, 0.611], ["C", 0.8353, 0.5029, 0.6107], ["C", 0.0013, 0.8349, 0.6105], ["C", 0.0015, 0.3351, 0.6118], ["Si", 0.167, 0.6672, 0.5684], ["Si", 0.3338, 0.0011, 0.568], ["Si", 0.1671, 0.1669, 0.5686], ["Si", 0.3332, 0.5004, 0.568], ["Si", 0.4999, 0.8337, 0.5686], ["Si", 0.4997, 0.3335, 0.568], ["Si", 0.6667, 0.6673, 0.5688], ["Si", 0.8331, 0.0007, 0.5684], ["Si", 0.6672, 0.1671, 0.568], ["Si", 0.8338, 0.5007, 0.5679], ["Si", 0.0001, 0.8334, 0.5678], ["Si", 0.0001, 0.3333, 0.5683], ["C", 0.1667, 0.5, 0.5538], ["C", 0.3333, 0.8333, 0.5538], ["C", 0.1667, 1.0, 0.5538], ["C", 0.3333, 0.3333, 0.5538], ["C", 0.5, 0.6667, 0.5538], ["C", 0.5, 0.1667, 0.5538], ["C", 0.6667, 0.5, 0.5538], ["C", 0.8333, 0.8333, 0.5538], ["C", 0.6667, 1.0, 0.5538], ["C", 0.8333, 0.3333, 0.5538], ["C", 0.0, 0.6667, 0.5538], ["C", 0.0, 0.1667, 0.5538], ["Si", 0.1667, 0.5, 0.5106], ["Si", 0.3333, 0.8333, 0.5106], ["Si", 0.1667, 1.0, 0.5106], ["Si", 0.3333, 0.3333, 0.5106], ["Si", 0.5, 0.6667, 0.5106], ["Si", 0.5, 0.1667, 0.5106], ["Si", 0.6667, 0.5, 0.5106], ["Si", 0.8333, 0.8333, 0.5106], ["Si", 0.6667, 1.0, 0.5106], ["Si", 0.8333, 0.3333, 0.5106], ["Si", 0.0, 0.6667, 0.5106], ["Si", 0.0, 0.1667, 0.5106], ["C", 0.1667, 0.6667, 0.4962], ["C", 0.3333, 0.0, 0.4962], ["C", 0.1667, 0.1667, 0.4962], ["C", 0.3333, 0.5, 0.4962], ["C", 0.5, 0.8333, 0.4962], ["C", 0.5, 0.3333, 0.4962], ["C", 0.6667, 0.6667, 0.4962], ["C", 0.8333, 0.0, 0.4962], ["C", 0.6667, 0.1667, 0.4962], ["C", 0.8333, 0.5, 0.4962], ["C", 0.0, 0.8333, 0.4962], ["C", 0.0, 0.3333, 0.4962], ["Si", 0.1667, 0.6667, 0.4531], ["Si", 0.3333, 0.0, 0.4531], ["Si", 0.1667, 0.1667, 0.4531], ["Si", 0.3333, 0.5, 0.4531], ["Si", 0.5, 0.8333, 0.4531], ["Si", 0.5, 0.3333, 0.4531], ["Si", 0.6667, 0.6667, 0.4531], ["Si", 0.8333, 0.0, 0.4531], ["Si", 0.6667, 0.1667, 0.4531], ["Si", 0.8333, 0.5, 0.4531], ["Si", 0.0, 0.8333, 0.4531], ["Si", 0.0, 0.3333, 0.4531], ["C", 1.0, 0.5, 0.4389], ["C", 0.1667, 0.8333, 0.4389], ["C", 0.0, 0.0, 0.4389], ["C", 0.1667, 0.3333, 0.4389], ["C", 0.3333, 0.6667, 0.4389], ["C", 0.3333, 0.1667, 0.4389], ["C", 0.5, 0.5, 0.4389], ["C", 0.6667, 0.8333, 0.4389], ["C", 0.5, 1.0, 0.4389], ["C", 0.6667, 0.3333, 0.4389], ["C", 0.8333, 0.6667, 0.4389], ["C", 0.8333, 0.1667, 0.4389], ["Si", 1.0, 0.5, 0.3956], ["Si", 0.1667, 0.8333, 0.3956], ["Si", 0.0, 0.0, 0.3956], ["Si", 0.1667, 0.3333, 0.3956], ["Si", 0.3333, 0.6667, 0.3956], ["Si", 0.3333, 0.1667, 0.3956], ["Si", 0.5, 0.5, 0.3956], ["Si", 0.6667, 0.8333, 0.3956], ["Si", 0.5, 1.0, 0.3956], ["Si", 0.6667, 0.3333, 0.3956], ["Si", 0.8333, 0.6667, 0.3956], ["Si", 0.8333, 0.1667, 0.3956], ["C", 0.1667, 0.6667, 0.3812], ["C", 0.3333, 0.0, 0.3812], ["C", 0.1667, 0.1667, 0.3812], ["C", 0.3333, 0.5, 0.3812], ["C", 0.5, 0.8333, 0.3812], ["C", 0.5, 0.3333, 0.3812], ["C", 0.6667, 0.6667, 0.3812], ["C", 0.8333, 0.0, 0.3812], ["C", 0.6667, 0.1667, 0.3812], ["C", 0.8333, 0.5, 0.3812], ["C", 0.0, 0.8333, 0.3812], ["C", 0.0, 0.3333, 0.3812], ["H", 0.1667, 0.6667, 0.3568], ["H", 0.3333, 0.0, 0.3568], ["H", 0.1667, 0.1667, 0.3568], ["H", 0.3333, 0.5, 0.3568], ["H", 0.5, 0.8333, 0.3568], ["H", 0.5, 0.3333, 0.3568], ["H", 0.6667, 0.6667, 0.3568], ["H", 0.8333, 0.0, 0.3568], ["H", 0.6667, 0.1667, 0.3568], ["H", 0.8333, 0.5, 0.3568], ["H", 0.0, 0.8333, 0.3568], ["H", 0.0, 0.3333, 0.3568], ["Si", 0.0004, 0.5042, 0.9995], ["Si", 0.1677, 0.8386, 0.0005], ["Si", 0.0054, 0.0105, 0.9974], ["Si", 0.1664, 0.338, 0.0006], ["Si", 0.3339, 0.6708, 0.0004], ["Si", 0.3336, 0.1708, 0.0008], ["Si", 0.5005, 0.5036, 0.9985], ["Si", 0.6663, 0.8388, 0.9995], ["Si", 0.5019, 0.0035, 0.0015], ["Si", 0.6648, 0.3372, 0.9986], ["Si", 0.8312, 0.6703, 0.0008], ["Si", 0.8329, 0.1716, 0.9998], ["C", 0.1671, 0.6705, 0.0143], ["C", 0.3343, 0.0034, 0.0146], ["C", 0.1673, 0.1721, 0.0148], ["C", 0.3346, 0.5043, 0.0138], ["C", 0.5, 0.8356, 0.0149], ["C", 0.5006, 0.3385, 0.0141], ["C", 0.6645, 0.6707, 0.0139], ["C", 0.835, 0.004, 0.0131], ["C", 0.6668, 0.1717, 0.0143], ["C", 0.8332, 0.5028, 0.0138], ["C", 0.0007, 0.8397, 0.0134], ["C", 0.9997, 0.3377, 0.0141], ["Si", 0.1666, 0.6672, 0.0575], ["Si", 0.3334, 0.0005, 0.0576], ["Si", 0.1664, 0.1674, 0.0574], ["Si", 0.3339, 0.5006, 0.0573], ["Si", 0.5001, 0.8334, 0.0577], ["Si", 0.5003, 0.3346, 0.0572], ["Si", 0.6659, 0.6672, 0.0572], ["Si", 0.834, 0.0005, 0.0568], ["Si", 0.6668, 0.1679, 0.0574], ["Si", 0.8332, 0.5, 0.0571], ["Si", 0.0002, 0.835, 0.057], ["Si", 0.9998, 0.334, 0.0573], ["C", 0.1667, 0.5, 0.0717], ["C", 0.3333, 0.8333, 0.0717], ["C", 0.1667, 1.0, 0.0717], ["C", 0.3333, 0.3333, 0.0717], ["C", 0.5, 0.6667, 0.0717], ["C", 0.5, 0.1667, 0.0717], ["C", 0.6667, 0.5, 0.0717], ["C", 0.8333, 0.8333, 0.0717], ["C", 0.6667, 1.0, 0.0717], ["C", 0.8333, 0.3333, 0.0717], ["C", 0.0, 0.6667, 0.0717], ["C", 0.0, 0.1667, 0.0717], ["Si", 0.1667, 0.5, 0.1149], ["Si", 0.3333, 0.8333, 0.1149], ["Si", 0.1667, 1.0, 0.1149], ["Si", 0.3333, 0.3333, 0.1149], ["Si", 0.5, 0.6667, 0.1149], ["Si", 0.5, 0.1667, 0.1149], ["Si", 0.6667, 0.5, 0.1149], ["Si", 0.8333, 0.8333, 0.1149], ["Si", 0.6667, 1.0, 0.1149], ["Si", 0.8333, 0.3333, 0.1149], ["Si", 0.0, 0.6667, 0.1149], ["Si", 0.0, 0.1667, 0.1149], ["C", 0.1667, 0.6667, 0.1293], ["C", 0.3333, 0.0, 0.1293], ["C", 0.1667, 0.1667, 0.1293], ["C", 0.3333, 0.5, 0.1293], ["C", 0.5, 0.8333, 0.1293], ["C", 0.5, 0.3333, 0.1293], ["C", 0.6667, 0.6667, 0.1293], ["C", 0.8333, 0.0, 0.1293], ["C", 0.6667, 0.1667, 0.1293], ["C", 0.8333, 0.5, 0.1293], ["C", 0.0, 0.8333, 0.1293], ["C", 0.0, 0.3333, 0.1293], ["Si", 0.1667, 0.6667, 0.1724], ["Si", 0.3333, 0.0, 0.1724], ["Si", 0.1667, 0.1667, 0.1724], ["Si", 0.3333, 0.5, 0.1724], ["Si", 0.5, 0.8333, 0.1724], ["Si", 0.5, 0.3333, 0.1724], ["Si", 0.6667, 0.6667, 0.1724], ["Si", 0.8333, 0.0, 0.1724], ["Si", 0.6667, 0.1667, 0.1724], ["Si", 0.8333, 0.5, 0.1724], ["Si", 0.0, 0.8333, 0.1724], ["Si", 0.0, 0.3333, 0.1724], ["C", 1.0, 0.5, 0.1867], ["C", 0.1667, 0.8333, 0.1867], ["C", 0.0, 0.0, 0.1867], ["C", 0.1667, 0.3333, 0.1867], ["C", 0.3333, 0.6667, 0.1867], ["C", 0.3333, 0.1667, 0.1867], ["C", 0.5, 0.5, 0.1867], ["C", 0.6667, 0.8333, 0.1867], ["C", 0.5, 1.0, 0.1867], ["C", 0.6667, 0.3333, 0.1867], ["C", 0.8333, 0.6667, 0.1867], ["C", 0.8333, 0.1667, 0.1867], ["Si", 1.0, 0.5, 0.2299], ["Si", 0.1667, 0.8333, 0.2299], ["Si", 0.0, 0.0, 0.2299], ["Si", 0.1667, 0.3333, 0.2299], ["Si", 0.3333, 0.6667, 0.2299], ["Si", 0.3333, 0.1667, 0.2299], ["Si", 0.5, 0.5, 0.2299], ["Si", 0.6667, 0.8333, 0.2299], ["Si", 0.5, 1.0, 0.2299], ["Si", 0.6667, 0.3333, 0.2299], ["Si", 0.8333, 0.6667, 0.2299], ["Si", 0.8333, 0.1667, 0.2299], ["C", 0.1667, 0.6667, 0.2443], ["C", 0.3333, 0.0, 0.2443], ["C", 0.1667, 0.1667, 0.2443], ["C", 0.3333, 0.5, 0.2443], ["C", 0.5, 0.8333, 0.2443], ["C", 0.5, 0.3333, 0.2443], ["C", 0.6667, 0.6667, 0.2443], ["C", 0.8333, 0.0, 0.2443], ["C", 0.6667, 0.1667, 0.2443], ["C", 0.8333, 0.5, 0.2443], ["C", 0.0, 0.8333, 0.2443], ["C", 0.0, 0.3333, 0.2443], ["H", 0.1667, 0.6667, 0.2687], ["H", 0.3333, 0.0, 0.2687], ["H", 0.1667, 0.1667, 0.2687], ["H", 0.3333, 0.5, 0.2687], ["H", 0.5, 0.8333, 0.2687], ["H", 0.5, 0.3333, 0.2687], ["H", 0.6667, 0.6667, 0.2687], ["H", 0.8333, 0.0, 0.2687], ["H", 0.6667, 0.1667, 0.2687], ["H", 0.8333, 0.5, 0.2687], ["H", 0.0, 0.8333, 0.2687], ["H", 0.0, 0.3333, 0.2687], ["O", 0.1678, 0.3465, 0.9628], ["Zr", 0.6841, 0.9909, 0.6982], ["O", 0.1447, 0.6871, 0.9139], ["O", 0.3163, 0.6595, 0.8411], ["O", 0.4879, 0.6742, 0.7823], ["O", 0.8276, 0.5204, 0.9097], ["O", 0.3089, 0.6415, 0.7303], ["Zr", 0.0972, 0.1569, 0.6936], ["O", 0.5018, 0.0205, 0.6626], ["O", 0.3998, 0.2441, 0.9095], ["O", 0.8567, 0.6754, 0.6629], ["O", 0.716, 0.1813, 0.7186], ["O", 0.8074, 0.7886, 0.8485], ["O", 0.1107, 0.9246, 0.8209], ["Zr", 0.1158, 0.6383, 0.7528], ["O", 0.4579, 0.1856, 0.7205], ["O", 0.7158, 0.4253, 0.7188], ["Zr", 0.2013, 0.1999, 0.934], ["Zr", 0.7062, 0.0383, 0.9295], ["O", 0.0329, 0.6557, 0.8526], ["O", 0.5047, 0.511, 0.9605], ["O", 0.5844, 0.5645, 0.9034], ["Zr", 0.302, 0.5263, 0.8103], ["O", 0.9915, 0.9856, 0.6627], ["O", 0.9217, 0.1112, 0.7177], ["Zr", 0.6321, 0.249, 0.7558], ["O", 0.9591, 0.8309, 0.905], ["O", 0.2887, 0.1368, 0.7837], ["O", 0.958, 0.083, 0.8436], ["O", 0.8255, 0.669, 0.9638], ["O", 0.1793, 0.8597, 0.6622], ["O", 0.5387, 0.0371, 0.9076], ["O", 0.6647, 0.9466, 0.8169], ["O", 0.6496, 0.8373, 0.7343], ["Zr", 0.1574, 0.134, 0.8164], ["Zr", 0.8388, 0.3624, 0.6923], ["O", 0.4707, 0.9143, 0.7121], ["O", 0.504, 0.0283, 0.7652], ["O", 0.8673, 0.1297, 0.8989], ["O", 0.0106, 0.1582, 0.7868], ["Zr", 0.8865, 0.9408, 0.8834], ["O", 0.2838, 0.7933, 0.7809], ["O", 0.8881, 0.2948, 0.8449], ["O", 0.9906, 0.4445, 0.727], ["Zr", 0.8561, 0.4454, 0.8687], ["Zr", 0.9983, 0.8128, 0.6944], ["O", 0.1444, 0.4697, 0.7781], ["Zr", 0.4323, 0.1239, 0.8774], ["Zr", 0.0103, 0.285, 0.7508], ["O", 0.6072, 0.4309, 0.7736], ["Zr", 0.9743, 0.7023, 0.9328], ["O", 0.6357, 0.3089, 0.8786], ["O", 0.3732, 0.9467, 0.8446], ["O", 0.9917, 0.4926, 0.6625], ["O", 0.4784, 0.486, 0.6631], ["Zr", 0.6392, 0.7485, 0.8214], ["O", 0.334, 0.6726, 0.962], ["O", 0.1575, 0.022, 0.7095], ["Zr", 0.3416, 0.9914, 0.6953], ["O", 0.2709, 0.939, 0.8976], ["O", 0.8467, 0.7403, 0.7262], ["O", 0.768, 0.5095, 0.8332], ["O", 0.6556, 0.3408, 0.9615], ["O", 0.0134, 0.5141, 0.9618], ["O", 0.4913, 0.5268, 0.8273], ["O", 0.9751, 0.6454, 0.7809], ["O", 0.0987, 0.115, 0.8933], ["O", 0.3521, 0.1785, 0.665], ["O", 0.5737, 0.2033, 0.8056], ["O", 0.0242, 0.4348, 0.8928], ["Zr", 0.6042, 0.4069, 0.9226], ["O", 0.2238, 0.3839, 0.9077], ["O", 0.3275, 0.1689, 0.964], ["O", 0.5039, 0.9926, 0.9642], ["O", 0.8203, 0.2468, 0.7747], ["O", 0.1771, 0.3394, 0.6638], ["Zr", 0.6679, 0.6499, 0.7485], ["O", 0.333, 0.653, 0.6634], ["Zr", 0.1609, 0.5111, 0.9307], ["Zr", 0.0592, 0.2768, 0.8742], ["O", 0.6708, 0.3469, 0.6619], ["O", 0.3677, 0.2031, 0.8405], ["O", 0.6887, 0.8593, 0.9049], ["O", 0.0282, 0.0373, 0.9604], ["O", 0.6551, 0.8442, 0.9616], ["Zr", 0.3466, 0.8728, 0.9328], ["O", 0.193, 0.3371, 0.8345], ["O", 0.5007, 0.5141, 0.7194], ["O", 0.671, 0.8589, 0.6642], ["O", 0.7683, 0.734, 0.7908], ["Zr", 0.4624, 0.8216, 0.7537], ["O", 0.193, 0.3345, 0.7226], ["O", 0.3794, 0.7184, 0.9067], ["O", 0.1468, 0.7803, 0.7187], ["Zr", 0.5325, 0.3635, 0.6937], ["Zr", 0.5637, 0.3807, 0.8183], ["Zr", 0.8361, 0.1427, 0.8129], ["O", 0.8242, 0.1766, 0.6645], ["Zr", 0.3293, 0.5229, 0.6967], ["O", 0.8243, 0.1705, 0.9628], ["Zr", 0.5327, 0.6795, 0.9283], ["Zr", 0.9342, 0.7213, 0.8179], ["O", 0.1711, 0.8381, 0.9625], ["Zr", 0.2389, 0.7587, 0.8679], ["Zr", 0.3644, 0.0114, 0.8004]]}, "structure_after_r2scan": {"lattice_angstrom": [[9.228, 5.328, 0.0], [-9.228, 5.328, 0.0], [0.0, 0.0, 43.81]], "sites_fractional": [["Si", 0.9994, 0.4992, 0.6257], ["Si", 0.1692, 0.8351, 0.6247], ["Si", 0.9968, 0.9939, 0.625], ["Si", 0.1676, 0.3334, 0.6256], ["Si", 0.3329, 0.6637, 0.6265], ["Si", 0.3344, 0.167, 0.6267], ["Si", 0.4972, 0.4977, 0.6257], ["Si", 0.666, 0.8349, 0.6267], ["Si", 0.4982, 0.0014, 0.6253], ["Si", 0.6675, 0.3337, 0.6238], ["Si", 0.8359, 0.666, 0.6258], ["Si", 0.8322, 0.1661, 0.6262], ["C", 0.1672, 0.6662, 0.612], ["C", 0.3334, 0.0021, 0.6108], ["C", 0.1659, 0.1647, 0.6124], ["C", 0.3328, 0.4986, 0.6109], ["C", 0.4987, 0.833, 0.6122], ["C", 0.4995, 0.3326, 0.6114], ["C", 0.6664, 0.6665, 0.6129], ["C", 0.833, 0.9999, 0.6117], ["C", 0.6671, 0.1664, 0.6111], ["C", 0.8337, 0.4997, 0.6107], ["C", 0.0006, 0.8317, 0.6106], ["C", 0.0002, 0.3321, 0.6118], ["Si", 0.1668, 0.6665, 0.5685], ["Si", 0.3332, 0.0007, 0.568], ["Si", 0.1667, 0.1662, 0.5685], ["Si", 0.3332, 0.4998, 0.5681], ["Si", 0.4996, 0.833, 0.5686], ["Si", 0.4995, 0.3329, 0.5681], ["Si", 0.6665, 0.6667, 0.5688], ["Si", 0.8331, 0.0002, 0.5684], ["Si", 0.6669, 0.1664, 0.568], ["Si", 0.8336, 0.5002, 0.5679], ["Si", 0.0001, 0.8329, 0.5679], ["Si", 0.9999, 0.3329, 0.5684], ["C", 0.1667, 0.5, 0.5538], ["C", 0.3333, 0.8333, 0.5538], ["C", 0.1667, 1.0, 0.5538], ["C", 0.3333, 0.3333, 0.5538], ["C", 0.5, 0.6667, 0.5538], ["C", 0.5, 0.1667, 0.5538], ["C", 0.6667, 0.5, 0.5538], ["C", 0.8333, 0.8333, 0.5538], ["C", 0.6667, 1.0, 0.5538], ["C", 0.8333, 0.3333, 0.5538], ["C", 0.0, 0.6667, 0.5538], ["C", 0.0, 0.1667, 0.5538], ["Si", 0.1667, 0.5, 0.5106], ["Si", 0.3333, 0.8333, 0.5106], ["Si", 0.1667, 1.0, 0.5106], ["Si", 0.3333, 0.3333, 0.5106], ["Si", 0.5, 0.6667, 0.5106], ["Si", 0.5, 0.1667, 0.5106], ["Si", 0.6667, 0.5, 0.5106], ["Si", 0.8333, 0.8333, 0.5106], ["Si", 0.6667, 1.0, 0.5106], ["Si", 0.8333, 0.3333, 0.5106], ["Si", 0.0, 0.6667, 0.5106], ["Si", 0.0, 0.1667, 0.5106], ["C", 0.1667, 0.6667, 0.4962], ["C", 0.3333, 0.0, 0.4962], ["C", 0.1667, 0.1667, 0.4962], ["C", 0.3333, 0.5, 0.4962], ["C", 0.5, 0.8333, 0.4962], ["C", 0.5, 0.3333, 0.4962], ["C", 0.6667, 0.6667, 0.4962], ["C", 0.8333, 0.0, 0.4962], ["C", 0.6667, 0.1667, 0.4962], ["C", 0.8333, 0.5, 0.4962], ["C", 0.0, 0.8333, 0.4962], ["C", 0.0, 0.3333, 0.4962], ["Si", 0.1667, 0.6667, 0.4531], ["Si", 0.3333, 0.0, 0.4531], ["Si", 0.1667, 0.1667, 0.4531], ["Si", 0.3333, 0.5, 0.4531], ["Si", 0.5, 0.8333, 0.4531], ["Si", 0.5, 0.3333, 0.4531], ["Si", 0.6667, 0.6667, 0.4531], ["Si", 0.8333, 0.0, 0.4531], ["Si", 0.6667, 0.1667, 0.4531], ["Si", 0.8333, 0.5, 0.4531], ["Si", 0.0, 0.8333, 0.4531], ["Si", 0.0, 0.3333, 0.4531], ["C", 1.0, 0.5, 0.4389], ["C", 0.1667, 0.8333, 0.4389], ["C", 0.0, 0.0, 0.4389], ["C", 0.1667, 0.3333, 0.4389], ["C", 0.3333, 0.6667, 0.4389], ["C", 0.3333, 0.1667, 0.4389], ["C", 0.5, 0.5, 0.4389], ["C", 0.6667, 0.8333, 0.4389], ["C", 0.5, 1.0, 0.4389], ["C", 0.6667, 0.3333, 0.4389], ["C", 0.8333, 0.6667, 0.4389], ["C", 0.8333, 0.1667, 0.4389], ["Si", 1.0, 0.5, 0.3956], ["Si", 0.1667, 0.8333, 0.3956], ["Si", 0.0, 0.0, 0.3956], ["Si", 0.1667, 0.3333, 0.3956], ["Si", 0.3333, 0.6667, 0.3956], ["Si", 0.3333, 0.1667, 0.3956], ["Si", 0.5, 0.5, 0.3956], ["Si", 0.6667, 0.8333, 0.3956], ["Si", 0.5, 1.0, 0.3956], ["Si", 0.6667, 0.3333, 0.3956], ["Si", 0.8333, 0.6667, 0.3956], ["Si", 0.8333, 0.1667, 0.3956], ["C", 0.1667, 0.6667, 0.3812], ["C", 0.3333, 0.0, 0.3812], ["C", 0.1667, 0.1667, 0.3812], ["C", 0.3333, 0.5, 0.3812], ["C", 0.5, 0.8333, 0.3812], ["C", 0.5, 0.3333, 0.3812], ["C", 0.6667, 0.6667, 0.3812], ["C", 0.8333, 0.0, 0.3812], ["C", 0.6667, 0.1667, 0.3812], ["C", 0.8333, 0.5, 0.3812], ["C", 0.0, 0.8333, 0.3812], ["C", 0.0, 0.3333, 0.3812], ["H", 0.1667, 0.6667, 0.3568], ["H", 0.3333, 0.0, 0.3568], ["H", 0.1667, 0.1667, 0.3568], ["H", 0.3333, 0.5, 0.3568], ["H", 0.5, 0.8333, 0.3568], ["H", 0.5, 0.3333, 0.3568], ["H", 0.6667, 0.6667, 0.3568], ["H", 0.8333, 0.0, 0.3568], ["H", 0.6667, 0.1667, 0.3568], ["H", 0.8333, 0.5, 0.3568], ["H", 0.0, 0.8333, 0.3568], ["H", 0.0, 0.3333, 0.3568], ["Si", 0.9995, 0.499, 0.9997], ["Si", 0.1669, 0.8335, 0.0001], ["Si", 0.0042, 0.005, 0.9978], ["Si", 0.1654, 0.3324, 0.0009], ["Si", 0.3323, 0.6653, 0.0004], ["Si", 0.3336, 0.1677, 0.001], ["Si", 0.5002, 0.4992, 0.9989], ["Si", 0.665, 0.8337, 0.9996], ["Si", 0.5002, 0.999, 0.0011], ["Si", 0.6641, 0.3328, 0.9989], ["Si", 0.8313, 0.6666, 0.0006], ["Si", 0.8314, 0.1664, 0.9995], ["C", 0.1662, 0.6663, 0.0142], ["C", 0.3331, 0.9996, 0.0143], ["C", 0.1666, 0.1676, 0.0149], ["C", 0.3336, 0.4997, 0.0138], ["C", 0.4989, 0.8315, 0.0147], ["C", 0.5004, 0.3347, 0.0143], ["C", 0.6649, 0.6671, 0.0138], ["C", 0.834, 0.9998, 0.013], ["C", 0.6659, 0.1673, 0.014], ["C", 0.8328, 0.4992, 0.0137], ["C", 0.0005, 0.8354, 0.0133], ["C", 0.9985, 0.3327, 0.014], ["Si", 0.1665, 0.6665, 0.0574], ["Si", 0.3331, 0.9998, 0.0575], ["Si", 0.1662, 0.1666, 0.0575], ["Si", 0.3337, 0.4999, 0.0573], ["Si", 0.4997, 0.8327, 0.0576], ["Si", 0.5002, 0.334, 0.0573], ["Si", 0.666, 0.6667, 0.0572], ["Si", 0.8337, 0.9997, 0.0567], ["Si", 0.6665, 0.1671, 0.0572], ["Si", 0.8331, 0.4994, 0.0571], ["Si", 0.0003, 0.8342, 0.0569], ["Si", 0.9994, 0.333, 0.0573], ["C", 0.1667, 0.5, 0.0717], ["C", 0.3333, 0.8333, 0.0717], ["C", 0.1667, 1.0, 0.0717], ["C", 0.3333, 0.3333, 0.0717], ["C", 0.5, 0.6667, 0.0717], ["C", 0.5, 0.1667, 0.0717], ["C", 0.6667, 0.5, 0.0717], ["C", 0.8333, 0.8333, 0.0717], ["C", 0.6667, 1.0, 0.0717], ["C", 0.8333, 0.3333, 0.0717], ["C", 0.0, 0.6667, 0.0717], ["C", 0.0, 0.1667, 0.0717], ["Si", 0.1667, 0.5, 0.1149], ["Si", 0.3333, 0.8333, 0.1149], ["Si", 0.1667, 1.0, 0.1149], ["Si", 0.3333, 0.3333, 0.1149], ["Si", 0.5, 0.6667, 0.1149], ["Si", 0.5, 0.1667, 0.1149], ["Si", 0.6667, 0.5, 0.1149], ["Si", 0.8333, 0.8333, 0.1149], ["Si", 0.6667, 1.0, 0.1149], ["Si", 0.8333, 0.3333, 0.1149], ["Si", 0.0, 0.6667, 0.1149], ["Si", 0.0, 0.1667, 0.1149], ["C", 0.1667, 0.6667, 0.1293], ["C", 0.3333, 0.0, 0.1293], ["C", 0.1667, 0.1667, 0.1293], ["C", 0.3333, 0.5, 0.1293], ["C", 0.5, 0.8333, 0.1293], ["C", 0.5, 0.3333, 0.1293], ["C", 0.6667, 0.6667, 0.1293], ["C", 0.8333, 0.0, 0.1293], ["C", 0.6667, 0.1667, 0.1293], ["C", 0.8333, 0.5, 0.1293], ["C", 0.0, 0.8333, 0.1293], ["C", 0.0, 0.3333, 0.1293], ["Si", 0.1667, 0.6667, 0.1724], ["Si", 0.3333, 0.0, 0.1724], ["Si", 0.1667, 0.1667, 0.1724], ["Si", 0.3333, 0.5, 0.1724], ["Si", 0.5, 0.8333, 0.1724], ["Si", 0.5, 0.3333, 0.1724], ["Si", 0.6667, 0.6667, 0.1724], ["Si", 0.8333, 0.0, 0.1724], ["Si", 0.6667, 0.1667, 0.1724], ["Si", 0.8333, 0.5, 0.1724], ["Si", 0.0, 0.8333, 0.1724], ["Si", 0.0, 0.3333, 0.1724], ["C", 1.0, 0.5, 0.1867], ["C", 0.1667, 0.8333, 0.1867], ["C", 0.0, 0.0, 0.1867], ["C", 0.1667, 0.3333, 0.1867], ["C", 0.3333, 0.6667, 0.1867], ["C", 0.3333, 0.1667, 0.1867], ["C", 0.5, 0.5, 0.1867], ["C", 0.6667, 0.8333, 0.1867], ["C", 0.5, 1.0, 0.1867], ["C", 0.6667, 0.3333, 0.1867], ["C", 0.8333, 0.6667, 0.1867], ["C", 0.8333, 0.1667, 0.1867], ["Si", 1.0, 0.5, 0.2299], ["Si", 0.1667, 0.8333, 0.2299], ["Si", 0.0, 0.0, 0.2299], ["Si", 0.1667, 0.3333, 0.2299], ["Si", 0.3333, 0.6667, 0.2299], ["Si", 0.3333, 0.1667, 0.2299], ["Si", 0.5, 0.5, 0.2299], ["Si", 0.6667, 0.8333, 0.2299], ["Si", 0.5, 1.0, 0.2299], ["Si", 0.6667, 0.3333, 0.2299], ["Si", 0.8333, 0.6667, 0.2299], ["Si", 0.8333, 0.1667, 0.2299], ["C", 0.1667, 0.6667, 0.2443], ["C", 0.3333, 0.0, 0.2443], ["C", 0.1667, 0.1667, 0.2443], ["C", 0.3333, 0.5, 0.2443], ["C", 0.5, 0.8333, 0.2443], ["C", 0.5, 0.3333, 0.2443], ["C", 0.6667, 0.6667, 0.2443], ["C", 0.8333, 0.0, 0.2443], ["C", 0.6667, 0.1667, 0.2443], ["C", 0.8333, 0.5, 0.2443], ["C", 0.0, 0.8333, 0.2443], ["C", 0.0, 0.3333, 0.2443], ["H", 0.1667, 0.6667, 0.2687], ["H", 0.3333, 0.0, 0.2687], ["H", 0.1667, 0.1667, 0.2687], ["H", 0.3333, 0.5, 0.2687], ["H", 0.5, 0.8333, 0.2687], ["H", 0.5, 0.3333, 0.2687], ["H", 0.6667, 0.6667, 0.2687], ["H", 0.8333, 0.0, 0.2687], ["H", 0.6667, 0.1667, 0.2687], ["H", 0.8333, 0.5, 0.2687], ["H", 0.0, 0.8333, 0.2687], ["H", 0.0, 0.3333, 0.2687], ["O", 0.1652, 0.3346, 0.9629], ["Zr", 0.7021, 0.9762, 0.6999], ["O", 0.1445, 0.6651, 0.9141], ["O", 0.3138, 0.6308, 0.8409], ["O", 0.4904, 0.649, 0.7818], ["O", 0.822, 0.494, 0.9096], ["O", 0.314, 0.625, 0.7302], ["Zr", 0.1158, 0.1457, 0.6929], ["O", 0.4909, 0.013, 0.6621], ["O", 0.3972, 0.2174, 0.9086], ["O", 0.8549, 0.6703, 0.6627], ["O", 0.7242, 0.1649, 0.719], ["O", 0.8069, 0.7641, 0.8485], ["O", 0.1098, 0.8989, 0.8209], ["Zr", 0.12, 0.6172, 0.7524], ["O", 0.4613, 0.1645, 0.7195], ["O", 0.7119, 0.4043, 0.7191], ["Zr", 0.1975, 0.182, 0.934], ["Zr", 0.7099, 0.0224, 0.9295], ["O", 0.0339, 0.6294, 0.8528], ["O", 0.5042, 0.5039, 0.9609], ["O", 0.5812, 0.5424, 0.9032], ["Zr", 0.3029, 0.5014, 0.8095], ["O", 0.9931, 0.9795, 0.6627], ["O", 0.9318, 0.0925, 0.7167], ["Zr", 0.6322, 0.2259, 0.7558], ["O", 0.9628, 0.8073, 0.9044], ["O", 0.2839, 0.1057, 0.7827], ["O", 0.9577, 0.059, 0.8431], ["O", 0.8292, 0.6656, 0.9635], ["O", 0.1788, 0.8484, 0.6622], ["O", 0.5419, 0.017, 0.907], ["O", 0.6656, 0.9209, 0.8144], ["O", 0.6598, 0.8184, 0.7351], ["Zr", 0.1564, 0.1078, 0.8156], ["Zr", 0.8379, 0.3471, 0.6918], ["O", 0.484, 0.8963, 0.7116], ["O", 0.5019, 0.0056, 0.7643], ["O", 0.8716, 0.1084, 0.899], ["O", 0.0115, 0.1365, 0.786], ["Zr", 0.8897, 0.9176, 0.8832], ["O", 0.2883, 0.7699, 0.7806], ["O", 0.8878, 0.27, 0.8449], ["O", 0.9919, 0.425, 0.7264], ["Zr", 0.8558, 0.4211, 0.8686], ["Zr", 0.0016, 0.7965, 0.6945], ["O", 0.1459, 0.447, 0.7772], ["Zr", 0.4318, 0.0975, 0.8769], ["Zr", 0.0103, 0.2634, 0.7499], ["O", 0.6071, 0.4047, 0.7742], ["Zr", 0.9707, 0.676, 0.9331], ["O", 0.6321, 0.2863, 0.8764], ["O", 0.3735, 0.9194, 0.8444], ["O", 0.9874, 0.4874, 0.6628], ["O", 0.4808, 0.4801, 0.6633], ["Zr", 0.6399, 0.7231, 0.821], ["O", 0.3297, 0.6612, 0.9618], ["O", 0.161, 0.0015, 0.7098], ["Zr", 0.3449, 0.9669, 0.6962], ["O", 0.2723, 0.914, 0.8973], ["O", 0.8518, 0.714, 0.7267], ["O", 0.7709, 0.4846, 0.8327], ["O", 0.655, 0.3324, 0.9617], ["O", 0.011, 0.504, 0.9619], ["O", 0.4922, 0.5003, 0.8266], ["O", 0.9805, 0.623, 0.7811], ["O", 0.1011, 0.0943, 0.8924], ["O", 0.3403, 0.1744, 0.6654], ["O", 0.5724, 0.1767, 0.8051], ["O", 0.0226, 0.4114, 0.893], ["Zr", 0.5981, 0.3831, 0.9219], ["O", 0.2215, 0.3627, 0.9078], ["O", 0.3312, 0.1696, 0.9642], ["O", 0.4993, 0.9847, 0.9637], ["O", 0.8217, 0.2243, 0.7746], ["O", 0.176, 0.332, 0.6637], ["Zr", 0.6717, 0.6249, 0.7487], ["O", 0.332, 0.6454, 0.6635], ["Zr", 0.1564, 0.4886, 0.9313], ["Zr", 0.0592, 0.2541, 0.8736], ["O", 0.6697, 0.3376, 0.6619], ["O", 0.3654, 0.1744, 0.8393], ["O", 0.6937, 0.8401, 0.9052], ["O", 0.027, 0.0282, 0.9605], ["O", 0.653, 0.8342, 0.9615], ["Zr", 0.3455, 0.8528, 0.9334], ["O", 0.1928, 0.3121, 0.8337], ["O", 0.5018, 0.4964, 0.7195], ["O", 0.6713, 0.8506, 0.664], ["O", 0.7706, 0.7076, 0.7909], ["Zr", 0.4694, 0.8018, 0.7534], ["O", 0.1981, 0.3195, 0.722], ["O", 0.3816, 0.6996, 0.9058], ["O", 0.152, 0.7608, 0.7182], ["Zr", 0.5296, 0.3466, 0.6938], ["Zr", 0.5646, 0.3542, 0.8193], ["Zr", 0.8369, 0.1184, 0.8125], ["O", 0.8243, 0.1685, 0.6643], ["Zr", 0.3317, 0.5105, 0.6955], ["O", 0.8227, 0.1614, 0.9623], ["Zr", 0.5351, 0.6631, 0.9279], ["Zr", 0.9356, 0.6954, 0.8181], ["O", 0.1697, 0.8267, 0.962], ["Zr", 0.2408, 0.7321, 0.8683], ["Zr", 0.363, 0.9849, 0.8002]]}, "definitions": "The barrier for holes is the channel's valence edge less the insulator's, and that for electrons is the insulator's conduction edge less the channel's. By our own rule, the glass's valence edge passes over one filled level for every 20 anions, which in oxides usually puts it 0.2 to 0.7 eV under the highest, and with nitrogen can put it further. Its conduction edge passes over up to as many empty levels that are spread over fewer than ten atoms.", "run_times": ["r²SCAN and HSE06 on the channel's crystal (8 atoms): 8 s on 16 vCPUs (Intel Xeon).", "melt, quench and vibrations of the glass with PET-MAD, 6 runs (99 atoms): 888 to 1,535 s each on 4 vCPUs (AMD EPYC, Intel Xeon).", "r²SCAN relaxation of the glass in the DFT code, 6 runs (99 atoms): 70 to 394 s each on 16 vCPUs (AMD EPYC, Intel Xeon).", "levels of the glass in the DFT code, once with HSE06 and twice with dielectric-dependent PBE0, 6 runs (99 atoms): 195 to 486 s each on 16 vCPUs (AMD EPYC, Intel Xeon).", "melt and quench of the insulator on the channel with PET-MAD, 10 runs (273 atoms): 609 to 1,631 s each on 16 vCPUs (AMD EPYC, Intel Xeon).", "r²SCAN relaxation of the stack in the DFT code, 10 runs (369 atoms): 152 to 483 s each on 16 vCPUs (AMD EPYC, Intel Xeon)."]}